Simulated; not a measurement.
{"formula": "W2SeS3", "space_group": "Pm", "property": "self-trapping of a carrier as a small polaron", "of": {"carrier": "electron"}, "method": {"name": "r²SCAN+rVV10 supercell at one k-point, searched from several distortions in PBEsol, with the carrier's self-interaction avoided by taking its energy from an orbital of the distorted, neutral cell and its forces from a run with a twentieth of it", "program": "VASP 6.6.1, with our DFT code for the permittivities", "known_error": "In 34 cases in oxides and halides, of which only three were free holes, it agreed with measurement on whether a carrier traps itself."}, "notes": ["A starting distortion around a single atom was calculated for W, and for no other element.", "Only a few of the crystal's bonds and sites were distorted, so a trap elsewhere isn't ruled out.", "The values leave out spin–orbit coupling.", "The remaining notes are on the crystal's structure and ground state.", "The gap in r²SCAN+rVV10 is typically 20 to 30% too narrow, by our tests.", "With spin–orbit coupling a gap in r²SCAN+rVV10 is usually too narrow, so it needn't be nearer the real one than the gap without."], "caution": "The crystal's structure or ground state is in some doubt; see the notes after the results.", "values": {"trapping_energy_eV": 0.0}, "structure": {"cell": {"a": 5.544, "b": 3.204, "c": 7.343, "beta": 120.31}, "sites": [["W", "1a", 0, 0, 0], ["W", "1b", 0.4943, 0.5, 0.9994], ["Se", "1a", 0.8442, 0, 0.2696], ["S", "1a", 0.5032, 0, 0.758], ["S", "1b", -0.0016, 0.5, 0.7539], ["S", "1b", 0.3274, 0.5, 0.2443]], "relaxed_in": "r²SCAN+rVV10", "starting_structure": "a calculated one from the Open Quantum Materials Database"}, "ground_state": {"method": "r²SCAN+rVV10", "program": "our DFT code", "energy_above_hull_meV_per_atom": 3, "magnetic_order": "none"}, "notes_on_the_results": {"notes": ["The supercell has 48 atoms, and its images lie 9.7 Å apart. In that cell, at one mean-value k-point, away from Γ, VASP relaxed three starting distortions with PBEsol, in which none bound the electron, and then the likeliest of them with r²SCAN+rVV10. In r²SCAN+rVV10, at that k-point, the undistorted cell's lowest empty orbital is 79% on W, 13% on S and 8% on Se, counting only what lies within spheres about the atoms, which would miss much of it if it is s-like.", "No self-trapped electron was found. From the likeliest starting structure it spread too far to count as localised in both functionals, even when the forces that it exerts on the atoms were artificially increased. So the trapping energy is given as 0. A large polaron, wider than the cell, isn't ruled out.", "The remaining notes are on the crystal's structure and ground state.", "The crystal's relaxation moved far from the starting structure."]}, "run_times": {"this_property": ["Our DFT code, r²SCAN single point, 2 runs (6 atoms): 7 s (72 k-points) and 13 s (320 k-points) on 4 vCPUs (AMD EPYC).", "Our DFT code, r²SCAN single point with band energies, 2 runs (6 atoms, 72 k-points): 9 s (bands at 40 k-points) and 18 s (bands at 165 k-points) on 4 vCPUs (AMD EPYC).", "Our DFT code, r²SCAN DFPT Γ-point phonons, permittivity and Born charges with their ground state (6 atoms, 140 k-points, further k-points of its own for the field's response): 30 s on 16 vCPUs (AMD EPYC)."]}}